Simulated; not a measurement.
{"fragment": "MoCl4", "formula": "MoCl4", "face": "tetragonal MoSi₂(112)", "about": "Part of a network of reactions for the thermal atomic layer deposition of MoSi2 on itself. The slab was cut from the crystal at rev-vdW-DF2's lattice (a = 3.215, c = 7.867 Å), and is 8.3 Å thick, with its lowest 57% of atoms held and Si outermost. In rev-vdW-DF2 it had the lowest surface energy of 19 endings of 9 low-index faces that aren't polar, each in its smallest cell, at chemical potentials midway between those of the film's equilibria with its two neighbouring solids. In rev-vdW-DF2's tests of this slab with Cl, CO and an adatom, a finer k-mesh than the energies' moved an energy of adsorption by up to 0.02 eV (1.8%), a wider cell (where the site was the same) by 0.03 eV (2.3%), and more held layers by 0.09 eV (7.4%), where the percentages are of those energies' mean size. Its outer atoms shift off their symmetric places, in patterns that lie within 0.02 eV a cell of one another. The film is taken to be this form of the crystal, though it may grow in another, or be amorphous.", "method": "Plane-wave PAW DFT. rev-vdW-DF2 made the structures and vibrations, from starts that learned potentials proposed, and r²SCAN+rVV10, optB88-vdW and RPBE are single points on those structures. optB88-vdW is close kin to rev-vdW-DF2, so their agreement shows little, and RPBE has no dispersion, so it binds large fragments too weakly. A star marks what is adsorbed. Each fragment is alone in its cell on a clean face, where a film that grows is crowded and rough. Energies are electronic, with no zero-point energy unless they say so. The slab is Mo24Si60, with its lowest 48 atoms held, in a cell of 1.24 nm² by 25 Å, with a dipole correction. Its k-mesh is 2×2 shifted for structures and 3×3 for energies, which are extrapolated from a Gaussian smearing of 0.2 eV. Each energy had a search for lower electronic states. rev-vdW-DF2's also tested for a magnet, and the other methods have spin only where it found one. Free molecules and solids were relaxed in rev-vdW-DF2 too, in cells and meshes of their own, and each method has one cutoff for them and the slab. Atoms count as bonded within 1.22 times the sum of their covalent radii plus 0.1 Å, and hollows of different stacking aren't told apart. Wavenumbers are with the slab held still, so by the reduced mass the stretch of a bond to one of its atoms is too low, by up to about half where that atom is much the lighter.", "search": "The learned potential PET-MAD relaxed 112 starts, which were made by bringing the free molecule down onto the face, and as that could put its centre on the slab, 72 more that were docked. It then tried 96 changes to the lowest. Another learned potential relaxed 144 more starts. DFT relaxed 5 of the proposed structures.", "known_errors": ["Against 9 binding energies of H, O and small molecules on Ru, Rh and Ir, derived from measurements, the mean absolute error was 0.33 eV (29% of the mean size) in rev-vdW-DF2, 0.49 (43%) in r²SCAN+rVV10, 0.33 (29%) in optB88-vdW and 0.29 (25%) in RPBE. In rev-vdW-DF2, all of them were too strong. RPBE's error is mostly that of NH₃ and two alkanes, which it binds too weakly or not at all. In rev-vdW-DF2, 7 differences between them of over 0.2 eV (0.61 on average) were 25% off, and 100% had the right sign. So rev-vdW-DF2 missed our pass mark (0.2 eV and 25%, with differences under 50% off and 85% right in sign). Trends between faces are barely tested. No measured case had a halogen, a precursor or a large ligand, or was on Mo or a compound.", "In all 26 whole reactions that were checked against tabulated enthalpies (of metal halides, carbonyls and RuO₄), all four methods put the way from the gaseous precursor to the film too far uphill, by a mean 1.6 to 1.9 eV a molecule (47% to 57% of the mean size). Their spread doesn't show this error, and how it's shared among the steps is unknown.", "A random 75 early fragments were searched again, about three times as hard and from another seed. In rev-vdW-DF2 that found a state over 0.1 eV lower (3% of a mean formation energy) in 6 of them, by at most 0.8 eV. The larger ones among them had had about 50 to 65 starts on PET-MAD, where later ones have 112."], "first_starts_that_became_something_else_on_PET-MAD": {"MoCl2* + 2 Cl*": 23, "MoCl3* + Cl*": 2}, "adsorption_energy_eV": {"reaction": "MoCl4(g) → MoCl4*", "unpaired_electrons_in_the_gas": 2, "rev-vdW-DF2": -2.7, "r²SCAN+rVV10": -2.71, "optB88-vdW": -2.69, "RPBE": -1.16, "range": "1.55 eV, 67% of their mean size (0.02 eV without RPBE)", "signs": "agree"}, "formation_energy_eV": {"reaction": "Mo(solid) + 4 HCl(g) → MoCl4* + 2 H2(g)", "rev-vdW-DF2": -3.17, "r²SCAN+rVV10": -3.54, "optB88-vdW": -3.49, "RPBE": -1.85, "range": "1.69 eV, 56% of their mean size (0.37 eV without RPBE)", "signs": "agree"}, "desorption": {"about": "Whole, by detailed balance with an ideal gas, assuming that every collision sticks with no barrier, on 15 sites a nm². It may react sooner. The adsorbate's atoms vibrate harmonically on a rigid slab, with imaginary modes and those under 50 cm⁻¹ raised to that, which understates the entropy of what is loosely bound.", "°C": [200, 300, 400], "rev-vdW-DF2_zero_point_change_on_adsorbing_eV": 0.02, "free_energy_of_adsorption_at_10_Pa_eV": {"rev-vdW-DF2": [-1.31, -1.03, -0.76], "r²SCAN+rVV10": [-1.32, -1.04, -0.77], "optB88-vdW": [-1.29, -1.02, -0.74], "RPBE": [0.24, 0.51, 0.79]}, "log10_rate_constant_per_s": {"rev-vdW-DF2": [-10.2, -5.4, -2.0], "r²SCAN+rVV10": [-10.3, -5.5, -2.1], "optB88-vdW": [-10.1, -5.3, -1.9], "RPBE": [6.2, 8.2, 9.5], "range": [16.5, 13.7, 11.6], "range_without_RPBE": [0.2, 0.2, 0.2]}}, "in_rev-vdW-DF2": {"bonded": "Mo to 1 Mo and 2 Si; Cl to 1 Si (×3)", "bonds_to_the_slab_Å": {"Mo1–Si(s)": [2.43, 2.62], "Mo1–Mo(s)": [3.08], "Cl2–Si(s)": [2.23], "Cl3–Si(s)": [2.37], "Cl4–Si(s)": [2.4]}, "own_bonds_Å": {"Mo1–Cl2": 2.62, "Mo1–Cl3": 2.44, "Mo1–Cl4": 2.54, "Mo1–Cl5": 2.34}, "bader_charge_e": -1.36, "bader_charges_e": {"Mo1": 0.99, "Cl2": -0.66, "Cl3": -0.58, "Cl4": -0.6, "Cl5": -0.51}, "work_function_eV": {"clean": 4.58, "with_it": 4.99}, "d_band_centre_of_the_bonded_atoms_when_clean_eV": -0.28, "moment_of_the_cell_μB": 1.0, "largest_move_of_a_slab_atom_Å": 0.43, "wavenumbers_cm-1": "44 56 62 88 108 127 134 143 145 175 184 206 235 301 325", "poses_and_their_eV_above_it_on_the_structures_mesh": [["Mo to 1 Mo and 2 Si; Cl to 1 Si (×3)", 0.0], ["Mo to 1 Mo and 2 Si; Cl to 1 Si", 0.02], ["Mo to 1 Mo and 2 Si; Cl to 1 Si (×3)", 0.03]], "structure_Å": "Mo1 0.00 0.00 1.63; Cl2 -0.45 -2.52 2.20; Cl3 2.30 -0.34 2.39; Cl4 -2.51 0.03 2.06; Cl5 0.02 2.15 2.54; Mo(s) 0.41 -1.20 -1.18; Si(s) -0.51 1.19 -0.43; Si(s) 2.11 0.33 0.12; Si(s) -0.88 -2.94 0.05; Si(s) -3.82 0.17 0.06"}, "run_times": ["a search for a fragment's poses with the learned potential PET-MAD (89 atoms): 1,670 s on 16 vCPUs (AMD EPYC).", "relaxations with a learned potential, and not DFT (89 atoms): 28 s on one shared H100.", "rev-vdW-DF2 relaxation of a slab, 6 runs (84 to 89 atoms): 23 to 254 s each on 16 vCPUs (AMD EPYC).", "rev-vdW-DF2 single point on a slab, with a search for lower electronic states, 4 runs (84 to 89 atoms): 16 to 264 s each on 16 vCPUs (AMD EPYC).", "r²SCAN+rVV10 single point on a slab, with a search for lower electronic states, 2 runs (84 to 89 atoms): 92 to 257 s each on 16 vCPUs (AMD EPYC).", "optB88-vdW single point on a slab, with a search for lower electronic states, 2 runs (84 to 89 atoms): 29 to 181 s each on 16 vCPUs (AMD EPYC).", "RPBE single point on a slab, with a search for lower electronic states, 2 runs (84 to 89 atoms): 41 to 151 s each on 16 vCPUs (AMD EPYC).", "rev-vdW-DF2 force constants of an adsorbate by finite differences in the DFT code (89 atoms): 535 s on 16 vCPUs (AMD EPYC)."]}